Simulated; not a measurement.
{"formula": "Zr2O(AsO4)2", "space_group": "Cmce", "property": "band gap under pressure", "method": {"name": "r²SCAN, from cells of slightly less and more volume with the shape and atoms relaxed, at 0 K", "program": "dft", "known_error": "In our tests of r²SCAN on nine mostly stiff crystals without moments, the gap's dE/d ln V was on average 1.0 eV from the measured one and its dE/dP 7 meV per GPa, though a soft crystal's error per GPa can be many times that."}, "notes": ["The remaining notes are on the crystal's structure and ground state.", "The gap in r²SCAN is typically 20 to 30% too narrow, by our tests."], "structure": {"cell": {"a": 6.774, "b": 8.989, "c": 12.305}, "sites": [["Zr", "8f", 0, 0.2017, 0.0574], ["As", "8f", 0, 0.1012, 0.3503], ["O", "4a", 0, 0, 0], ["O", "8f", 0, 0.0777, 0.6198], ["O", "8f", 0, 0.1259, 0.2173], ["O", "16g", 0.1808, 0.1968, 0.4174]], "relaxed_in": "r²SCAN", "starting_structure": "a guess, made by putting other elements into another crystal's structure, and relaxing or resizing it with learned potentials"}, "values": {"gap_slope_with_pressure_meV_per_GPa": 32.5, "gap_slope_with_log_volume_eV": -4.45, "least_direct_gap_slope_with_log_volume_eV": -4.44, "hydrostatic_bulk_modulus_GPa": 137}, "ground_state": {"method": "r²SCAN", "program": "dft", "energy_above_hull_meV_per_atom": 8, "band_gap_eV": 4.99, "magnetic_order": "none"}, "notes_on_the_results": {"notes": ["With 2% less and more volume (steps of 0.02 in ln V), and the shape and atoms relaxed, the pressure changes by +2.81 and −2.66 GPa, which is a bulk modulus of 137 GPa. Each 1% of volume changes a by 0.46%, b by 0.28% and c by 0.26%.", "The r²SCAN gap changes by +90 meV when squeezed and by −88 meV when stretched, so dE/d ln V is −4.45 eV and dE/dP is 32.5 meV per GPa.", "The gap stays direct, so the least direct gap has nearly the same slope.", "The remaining notes are on the crystal's structure and ground state.", "The crystal lies 8 meV per atom above another structure of this formula, one built by analogy with a form of Zr₂P₂O₉, in space group C2/m."]}, "run_times": {"this_property": ["r²SCAN relaxation in a fixed cell, 6 runs (26 atoms, 96 k-points): from 8 s (3 steps) to 37 s (5 steps) on 16 vCPUs, summing to 93 s.", "r²SCAN single point with band energies, 3 runs (26 atoms, 32 k-points): from 8 s (bands at 52 k-points) to 16 s (bands at 20 k-points) on 16 vCPUs, summing to 33 s.", "Together these used 34 vCPU-minutes."]}}